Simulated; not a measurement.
{"formula": "K3NaSe2", "space_group": "Ibam", "property": "effective masses", "method": {"name": "r²SCAN+rVV10 without spin–orbit coupling or phonons, as the bare bands' conductivity masses, averaged over each edge's carriers at 300 K", "program": "The DFT code and BoltzTraP2 26.3.1", "known_error": "We have no test on bands as narrow as its holes', whose masses depend strongly on the functional, and whose real carriers often hop as small polarons, while in our tests the electrons' masses of 12 semiconductors were 8% off HSE06's."}, "notes": ["A carrier's mass is the harmonic mean over directions.", "The distance to the next band is the least at one k-point, among the states within 0.1 eV of the edge.", "Values are capped at 50 mₑ. A heavier mass is only rough, and the interpolation's noise can make it far too light.", "The remaining notes are on the crystal's structure and ground state.", "The gap in r²SCAN+rVV10 is typically 20 to 30% too narrow, by our tests."], "structure": {"cell": {"a": 7.306, "b": 15.67, "c": 6.704}, "sites": [["K", "4a", 0, 0, 0.25], ["K", "8j", 0.2092, 0.318, 0], ["Na", "4b", 0.5, 0, 0.25], ["Se", "8j", 0.2215, 0.6145, 0]], "relaxed_in": "r²SCAN+rVV10", "starting_structure": "a calculated one from the Alexandria database"}, "values": {"electron_mass_mₑ": 0.3, "electron_masses_by_direction_mₑ": {"along a": 0.29, "along b": 0.3, "along c": 0.31}, "electron_density_of_states_mass_mₑ": 0.29, "effective_density_of_conduction_states_at_300_K_per_cm3": 4e+18, "conduction_bottom_at": "Γ", "distance_to_the_next_conduction_band_eV": 1.43, "hole_mass_mₑ": 8.8, "hole_masses_by_direction_mₑ": {"along c": 5.3, "along a": 7.2, "along b": "over 50"}, "hole_density_of_states_mass_mₑ": 12, "effective_density_of_valence_states_at_300_K_per_cm3": 1.1e+21, "valence_top_at": "Γ", "distance_to_the_next_valence_band_eV": 0.0}, "ground_state": {"method": "r²SCAN+rVV10", "program": "dft", "energy_above_hull_meV_per_atom": 41, "magnetic_order": "none"}, "notes_on_the_results": {"notes": ["Holes, whose edge lies at Γ: 5.35 mₑ along c, 7.23 along a and 65 along b, with a harmonic mean of 8.81. Their density-of-states mass, with all bands and valleys, is 12.3 mₑ. At the edge's own wavevector, the next band lies 0.02 eV lower. Among the states within 0.1 eV of the edge, that vertical distance falls to zero."]}, "run_times": {"this_property": ["r²SCAN+rVV10 single point with band energies, 6 runs (12 atoms, 32 k-points): from 7 s (bands at 32 k-points) to 43 s (bands at 320 k-points) on 16 vCPUs (Intel Xeon), summing to 1.9 min.", "BoltzTraP2, band interpolation and Boltzmann transport (12 atoms, 9 bands, 537 irreducible k-points): 13 s on 4 vCPUs (Intel Xeon).", "Together these used 32 vCPU-minutes."]}}